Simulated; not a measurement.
{"formula": "Mg6ZnSb", "space_group": "Amm2", "property": "relaxed structure and formation energy", "method": {"name": "r²SCAN", "program": "dft", "known_error": "On alloys and other crystals with few anions or none in our tests, it missed measured formation enthalpies by 0.05 eV per atom and volumes by 1.5% on average. Its competing phases and elements may have used any of our builds. Put on one zero, their energies agreed within 0.13 meV per atom in nine of ten, but about one magnetic run in fifty ended in another state."}, "notes": ["A learned potential took the relaxation's first steps, and DFT finished it. No distortion of lower symmetry was looked for, except any that an order of spins or orbitals brings, so the crystal may be unstable against one.", "The values with spin–orbit coupling rest on a further run, with no atom moved. All the others leave it out.", "The hull is built from a list of measured and predicted phases of these elements, in the same method. Most of those were relaxed by a learned potential and then loosely by DFT, which in a few left the potential's cell as it was.", "The states at the Fermi level are averaged over about 0.1 eV.", "A label such as Mg1 counts that element's sites, in the structure's order.", "The formation energy is relative to hcp Mg, hcp Zn and rhombohedral Sb.", "The relaxed crystal is itself among the listed phases, one from the Materials Project."], "caution": "Some of these results are doubtful; see the notes after them.", "values": {"formation_energy_eV_per_atom": -0.051, "energy_above_hull_meV_per_atom": 141, "cohesive_energy_eV_per_atom": 1.84, "band_gap_eV": 0.0, "states_at_fermi_level_per_eV_per_atom": 0.31, "unenhanced_sommerfeld_coefficient_mJ_per_K2_per_mol_of_atoms": 0.72, "density_g_per_cm3": 3.2, "volume_Å3_per_atom": 21.59, "magnetic_order": "none", "formation_energy_with_spin_orbit_eV_per_atom": -0.051, "band_gap_with_spin_orbit_eV": 0.0, "states_at_fermi_level_with_spin_orbit_per_eV_per_atom": 0.3, "dimensions_of_bonding": 3, "is_polar": true, "nearest_neighbours_Å": {"Mg–Zn": 2.86, "Mg–Mg": 2.98, "Mg–Sb": 3.07}, "neighbours": {"Mg1": "2 Zn at 3.09 Å and 10 Mg at 3.10 to 3.18 Å [anticuboctahedron]", "Mg2": "2 Sb at 3.07 Å and 10 Mg (2 at 3.10, 4 at 3.11 and 4 at 3.18 Å)", "Mg3": "2 Zn at 2.86 and 3.43 Å, 8 Mg at 3.06 to 3.25 Å and 2 Sb at 3.08 Å [anticuboctahedron]", "Mg4": "8 Mg at 2.98 to 3.25 Å, 2 Zn at 3.00 Å and 2 Sb at 3.12 and 3.15 Å [anticuboctahedron]", "Zn": "10 Mg at 2.86 to 3.43 Å and 2 Sb at 3.46 Å [anticuboctahedron]", "Sb": "10 Mg at 3.07 to 3.15 Å and 2 Zn at 3.46 Å [anticuboctahedron]"}, "lowest_mixture_of_other_formulas": [{"formula": "Mg", "share_of_atoms": 0.5}, {"formula": "Mg3Sb2", "space_group": "Ia-3", "share_of_atoms": 0.312, "formation_energy_eV_per_atom": -0.517, "structure_is_from": "the Materials Project"}, {"formula": "MgZn2", "space_group": "P6_3/mmc", "share_of_atoms": 0.188, "formation_energy_eV_per_atom": -0.165, "structure_is_from": "the Materials Project"}], "energy_above_that_mixture_meV_per_atom": 141}, "structure": {"cell": {"a": 5.147, "b": 6.131, "c": 10.945}, "sites": [["Mg", "2a", 0, 0, 0], ["Mg", "2b", 0.5, 0, 0.1711], ["Mg", "4d", 0, 0.2508, 0.2463], ["Mg", "4e", 0.5, 0.243, 0.4277], ["Zn", "2a", 0, 0, 0.4662], ["Sb", "2b", 0.5, 0, 0.678]], "relaxed_in": "r²SCAN", "before_relaxation": {"source": "a calculated one from the Alexandria database", "space_group": "Amm2", "cell": {"a": 5.022, "b": 6.326, "c": 11.165}, "sites": [["Mg", "2a", 0, 0, 0], ["Mg", "2b", 0.5, 0, 0.1682], ["Mg", "4d", 0, 0.2489, 0.2476], ["Mg", "4e", 0.5, 0.2422, 0.4263], ["Zn", "2a", 0, 0, 0.4598], ["Sb", "2b", 0.5, 0, 0.6747]]}}, "notes_on_the_results": {"notes": ["The Mg₃Sb₂ in the mixture lies 21 meV per atom below its usual form, which is in space group P-3m1 (COD 1539534).", "Learned potentials relaxed some other structures of this formula and put them higher, and DFT didn't calculate them, so one may still be lower.", "No moments survive from a start with parallel spins."]}, "run_times": {"relaxation_and_ground_state": ["The learned potential PET-MAD, first guess at the structure, which DFT may not use (8 atoms): 18 s on 4 vCPUs (Intel Xeon).", "r²SCAN single point, 4 runs (8 atoms): from 6 s (192 k-points, light settings) to 14 s (504 k-points) on 4 vCPUs (AMD EPYC), summing to 43 s.", "r²SCAN relaxation, 2 runs (8 atoms): 10 s (252 k-points, 7 steps) and 17 s (504 k-points, 4 steps) on 16 vCPUs (AMD EPYC).", "r²SCAN single point with band energies (8 atoms, 256 k-points, bands at 220 k-points): 11 s on 16 vCPUs (AMD EPYC).", "r²SCAN single point with density of states (8 atoms, 150 k-points, 1,200-point k-mesh for the density of states): 7 s on 16 vCPUs (AMD EPYC).", "r²SCAN+SOC single point with density of states (8 atoms, 150 k-points, 1,200-point k-mesh for the density of states): 40 s on 16 vCPUs (AMD EPYC).", "Together these used 27 vCPU-minutes."]}}